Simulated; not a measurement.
{"formula": "Y3AuN", "space_group": "Pm-3m", "property": "Bader charges", "method": {"name": "r²SCAN, with Bader's analysis of the density", "program": "our DFT code", "known_error": "In our tests on over 100 crystals, our DFT code's and VASP's mean charges of an element differed by 0.01 e in the median, and by about 0.3 e at most, in perchlorates, where our DFT code's match a calculation with all the electrons."}, "notes": ["A Bader charge is not an oxidation state: in a salt it's usually smaller, and in an alloy it also counts how the atoms share the space.", "Our own script averages the atoms' charges, and gives any maximum of the density on a bond between two like atoms of a non-metal or metalloid to those atoms.", "Electrons between the atoms, as in an electride, count as an atom's unless the density has a maximum there.", "The values leave out spin–orbit coupling."], "caution": "The crystal's structure or ground state is in some doubt; see the notes after the results.", "structure": {"cell": {"a": 4.743}, "sites": [["Y", "3c", 0, 0.5, 0.5], ["Au", "1a", 0, 0, 0], ["N", "1b", 0.5, 0.5, 0.5]], "relaxed_in": "r²SCAN", "starting_structure": "a calculated one from the Alexandria database"}, "values": {"mean_charges_e": {"Y": 1.62, "Au": -2.81, "N": -2.07}, "mean_basin_volumes_Å3": {"Y": 16.4, "Au": 42.3, "N": 15.2}}, "ground_state": {"method": "r²SCAN", "program": "our DFT code", "energy_above_hull_meV_per_atom": 105, "magnetic_order": "ferromagnetic", "kind_of_order_is_decided_in_this_method": false}, "notes_on_the_results": {"notes": ["The remaining notes are on the crystal's structure and ground state.", "The magnetic order is undecided, since the lowest states are too close to rank with confidence. DFT often gives a metal weak moments that the real one lacks, so this one's may not be real."]}, "run_times": {"this_property": ["Our DFT code, r²SCAN single point with Bader charges (5 atoms, 864 k-points, spin-polarised): 35 s on 4 vCPUs (Intel Xeon)."]}}